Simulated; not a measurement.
{"reaction": "[Ta(H₃SiO₄)(OH)₄(H₂O)] + H₄SiO₄ ⇌ [Ta(H₃SiO₄)₂(OH)₃(H₂O)] + H₂O", "what": "Exchange of hydroxide, oxide or water for H₄SiO₄, to give Ta(V) with 2 × silicate, at a net charge of 0", "ligand": {"name": "silicate", "as_a_neutral_molecule": "H₄SiO₄", "SMILES_without_its_movable_protons,_and_with_its_donors_numbered": "[O-:1][Si]([O-:2])([O-:3])[O-:4]"}, "about": "An equilibrium in water at 25 °C and infinite dilution, of the sort that decides what wet etches, cleans and polishes dissolve and keep in solution. A complex here has one central atom, and is given in its lowest form found, with whatever number of bound waters that has. Ions and ligands are crossed to fill series, so many of these species would really precipitate, polymerise or react further, or form too slowly to be seen, and none of that is considered.", "series": ["Exchange of hydroxide, oxide or water for H₄SiO₄, to give M(V) with 2 × silicate, at a net charge of 0", "Exchange of hydroxide, oxide or water for L, with a charge of 0, to give Ta(V) with 2 × L, at a net charge of 0", "Exchange of hydroxide, oxide or water for H₄SiO₄, to give Ta(V) with n × silicate, at a net charge of 0", "Exchange of hydroxide, oxide or water for H₄SiO₄, to give Ta(V) with 2 × silicate, at a net charge of q"], "method": {"solvent": "There are two models of the water, both inside a continuum. The fuller one gives each solute 12 explicit outer waters, beyond any that are bound to its centre. The other has no outer waters. The continuum has no hydrogen bonds, and hydrates small or highly charged ions too weakly, so without outer waters a reaction that neutralises charge is often too favourable by many powers of ten.", "structures": "The learned potential OrbMol-v2, with a cheap continuum and corrections from DFT, searched the number of bound waters, the donors, the protons' places, the shape and the conformation. The lowest forms were then relaxed in B3LYP-D4 by PySCF, in C-PCM water with SMD's radii, with def2-SVP on H to F, def2-TZVP on heavier atoms (less the main groups' f functions), and diffuse functions on N, chalcogens and halogens. They were ranked by their free energy in ωB97M-V, the main method, less 8 kJ/mol for each bound water, which is our estimate of its gain from outer waters. The lowest was given outer waters, as were any close second and any likely form with one or two more bound waters, which may last only among outer ones. The lowest of those was then taken, by that method and the potential's vibrations, or by DFT's own where those were in doubt. It's used in every method. The model with no outer waters uses the form from which that cluster was begun, which needn't be its own lowest. Except under its clusters, a species is described below as it is with no outer waters.", "outer_waters": "The learned potential searched about 250 arrangements of the outer waters on that form, and B3LYP-D4 relaxed the whole of the likeliest cluster in which the solute keeps its protons and ligands. Its vibrations are from one-sided differences of DFT's forces, less the potential's estimate of their anharmonic error. A solute X has the chemical potential of X(H₂O)₁₂, less that of (H₂O)₁₂ at a twelfth of the liquid's concentration. One minimum so stands for the liquid's many arrangements. Bound waters may come off as it relaxes, which leaves more than 12 outer ones, and those further ones are subtracted at water's own chemical potential. The solute's conformation isn't searched again among the waters, so it may keep an inner hydrogen bond that they would really open. A free ligand, or an ion with only water's ligands, usually has the mean of two or three independent searches. Any CCSD(T) value with outer waters is ωB97M-V's, plus what CCSD(T) changes in the reaction without them, in which each proton is for this counted as H₃O⁺ less H₂O. There is none if a species has another form among the waters.", "free_energies": "All methods share the terms for nuclear motion: a rigid rotor with B3LYP-D4's unscaled harmonic vibrations, from differences of its forces, with Grimme's free-rotor entropy for modes under about 100 cm⁻¹. Small imaginary wavenumbers, which waters' nearly free turns often give, count as real. The terms include the spin's multiplicity and the symmetry number, which for a complex and its clusters is that of its donors on the nearest ideal polyhedron, halved if it's chiral and its ligand isn't. A linear complex has the whole molecule's, if that is larger. Other forms, conformers and orbital degeneracy aren't counted. Solutes are at 1 mol/L, and water is the pure liquid.", "stand_ins": "So it searched again, with a closed-shell element standing in for the centre, for the outer waters of [Ta(H₃SiO₄)(OH)₄(H₂O)], and for the outer waters of [Ta(H₃SiO₄)₂(OH)₃(H₂O)]. DFT relaxed both results with the real element, and the second was taken if it was clearly lower or a new form.", "energies": "Final energies are single points by PySCF, in the def2-TZVPD basis with density fitting, in SMD's continuum of water at 25 °C, with SMD18's radii for Br and I and at least 2 Å for each metal. Elements past Kr have def2's scalar-relativistic core potentials, and there is no other relativity, no spin–orbit coupling and no counterpoise correction. The second continuum is C-PCM, with 1.2 times the van der Waals radii (1.32 Å for H, and at least 2.4 Å for metals) and no surface tensions. The values in a vacuum are on the same structures. There most ions with two or more negative charges don't bind their last electrons, which only the basis holds in.", "water": "With outer waters, a water molecule's chemical potential is the step from (H₂O)₁₂ to (H₂O)₁₃, by the means of about 16 searches of each. Without them, it's that of one molecule in the continuum, at 55.34 mol/L.", "properties": "Charges, spins and Wiberg's bond orders are of ωB97M-V's orbitals in SMD, in intrinsic atomic orbitals that are built on the free atoms' Hartree–Fock orbitals. The frontier levels are that calculation's too, where the lowest empty one is often a diffuse state, and the dipole is about the centre of mass.", "tests": "Of 464 species that were searched again with twice the starts, 13 came out over 14 kJ/mol lower with outer waters, which is 2.5 powers of ten in a constant, and 13 as much higher. The largest fall was 25 kJ/mol. Of 925 searches of outer waters on ions that had several, 1 ended over 25 kJ/mol above their middle one, or the lower of two. Such a stray is left out, but wouldn't be noticed in a complex with a ligand, which nearly always has only one. In 189 reactions with no outer waters, ωB97M-V/def2-QZVPPD was 2.9 kJ/mol from the main method on average (4.2% of their free energies' mean size). In 189 reactions with no outer waters, ωB97M-V by Psi4 was 0.9 kJ/mol from the main method on average (1.3% of their free energies' mean size).", "runs": "The runs below include those on rival forms, whose warnings needn't apply to the forms that are used."}, "results": [{"model": "with 12 outer waters", "equation": "[Ta(H₃SiO₄)(OH)₄(H₂O)] + H₄SiO₄ ⇌ [Ta(H₃SiO₄)₂(OH)₃(H₂O)] + H₂O", "known_error": "We found too few measured constants of this sort to check it. As a rough guide, this is the check of our binding constants. Against 553 binding constants that were measured, or follow from measured constants, ωB97M-V's values with 12 outer waters were 2.5 powers of ten off on average (50% of their mean size), with a mean error of +1.8.", "scatter": "Independent searches of one solute's outer waters scatter by about 6 kJ/mol, which here is a standard deviation of about 1.5 in the value.", "log₁₀ K of exchange": {"ωB97M-V": -1.0, "PBE0-D3(BJ)": -0.9, "r²SCAN-D4": -2.0}, "agreement": "The 3 methods agree in sign, and span 1.1, or 110% of ωB97M-V's value. They share the structures and the model of the water, whose errors aren't in that spread."}, {"model": "with no outer waters", "equation": "[Ta(H₃SiO₄)(OH)₄(H₂O)] + H₄SiO₄ ⇌ [Ta(H₃SiO₄)₂(OH)₃(H₂O)] + H₂O", "known_error": "We found too few measured constants of this sort to check it. As a rough guide, this is the check of our binding constants. Against 553 binding constants that were measured, or follow from measured constants, ωB97M-V's values with no outer waters were 9.3 powers of ten off on average (185% of their mean size), with a mean error of +9.3.", "log₁₀ K of exchange": {"ωB97M-V": 2.2, "PBE0-D3(BJ)": 2.5, "r²SCAN-D4": 2.2, "LC-ωPBE-D3(BJ)": 2.5}, "agreement": "The 4 methods agree in sign, and span 0.3, or 14% of ωB97M-V's value. They share the structures and the model of the water, whose errors aren't in that spread.", "in_another_continuum": {"ωB97M-V in C-PCM": 2.1}}], "free_energy's_parts_kJ_per_mol": {"ωB97M-V energy in a vacuum": -19.8, "ωB97M-V SMD solvation": -23.7, "B3LYP-D4 nuclear motion, with spin and symmetry": 30.9, "total with no outer waters": -12.5, "ωB97M-V change to the model with outer waters": 18.4, "total with 12 outer waters": 5.9}, "species": [{"species": "[Ta(H₃SiO₄)(OH)₄(H₂O)]", "spin": "singlet", "coordination_number": 6, "shape": "distorted octahedral", "opposite_each_other": ["H₂O and OH", "O of H₃SiO₄ and OH", "OH and OH"], "bonds_to_the_centre": [{"donor": "O of H₃SiO₄", "B3LYP-D4_lengths_Å": [1.986], "ωB97M-V_bond_orders": [0.74]}, {"donor": "OH", "B3LYP-D4_lengths_Å": [1.916, 1.944, 1.966, 2.0], "ωB97M-V_bond_orders": [0.95, 0.89, 0.83, 0.73]}, {"donor": "H₂O", "B3LYP-D4_lengths_Å": [2.329], "ωB97M-V_bond_orders": [0.27]}], "ωB97M-V_charges_e": {"Ta": 2.01, "H₃SiO₄": -0.5, "H₂O": 0.12, "OH, on average": -0.41}, "the_ligands'_movable_protons_are_on": {"O": 3}, "most_positive_proton": {"on": "O", "ωB97M-V_charge_e": 0.433, "B3LYP-D4_bond_length_Å": 0.971}, "ωB97M-V_levels_eV": {"highest filled": -11.032, "lowest empty": 0.561}, "ωB97M-V_dipole_D": 8.94, "ωB97M-V_SMD_solvation_energy_kJ_per_mol": -137.9, "B3LYP-D4_zero_point_energy_kJ_per_mol": 324.6, "symmetry_number": 1, "searched": {"relaxations by the learned potential": 660, "constitutions ranked by DFT": 75, "forms that DFT began to relax": 15}, "other_forms": [{"form": "[Ta(H₃SiO₄)(OH)₄]", "spin": "singlet", "shape": "trigonal bipyramidal", "donors": {"O of H₃SiO₄": 1, "OH": 4}, "the_ligands'_movable_protons_are_on": {"O": 3}, "free_energy_above_it_with_no_outer_waters_kJ_per_mol": {"ωB97M-V": 19.9, "PBE0-D3(BJ)": 14.7, "r²SCAN-D4": 21.4, "LC-ωPBE-D3(BJ)": 16.8}}], "its_clusters_with_outer_waters": [{"hydrogen_bonds_given_to_the_outer_waters": 8, "hydrogen_bonds_taken_from_them": 6, "ωB97M-V_charge_on_them_e": 0.2, "B3LYP-D4_bonds_to_the_centre_Å": {"O of H₃SiO₄": [1.951], "OH": [1.928, 1.953, 1.988, 1.991], "H₂O": [2.294]}, "ωB97M-V_chemical_potential_less_that_with_no_outer_waters_kJ_per_mol": -18.6}]}, {"species": "H₄SiO₄", "spin": "singlet", "the_ligands'_movable_protons_are_on": {"O": 4}, "most_positive_proton": {"on": "O", "ωB97M-V_charge_e": 0.428, "B3LYP-D4_bond_length_Å": 0.969}, "ωB97M-V_most_negative_donor's_charge_e": -0.92, "ωB97M-V_levels_eV": {"highest filled": -11.719, "lowest empty": 0.585}, "ωB97M-V_dipole_D": 0.04, "ωB97M-V_SMD_solvation_energy_kJ_per_mol": -61.8, "B3LYP-D4_zero_point_energy_kJ_per_mol": 146.7, "symmetry_number": 2, "searched": {"relaxations by the learned potential": 176, "constitutions ranked by DFT": 1, "forms that DFT began to relax": 5}, "its_clusters_with_outer_waters": [{"hydrogen_bonds_given_to_the_outer_waters": 4, "hydrogen_bonds_taken_from_them": 5, "ωB97M-V_charge_on_them_e": 0.13, "ωB97M-V_chemical_potential_less_that_with_no_outer_waters_kJ_per_mol": 3.9}, {"hydrogen_bonds_given_to_the_outer_waters": 4, "hydrogen_bonds_taken_from_them": 5, "ωB97M-V_charge_on_them_e": 0.13, "ωB97M-V_chemical_potential_less_that_with_no_outer_waters_kJ_per_mol": 3.7}, {"hydrogen_bonds_given_to_the_outer_waters": 4, "hydrogen_bonds_taken_from_them": 5, "ωB97M-V_charge_on_them_e": 0.12, "ωB97M-V_chemical_potential_less_that_with_no_outer_waters_kJ_per_mol": 6.5}]}, {"species": "[Ta(H₃SiO₄)₂(OH)₃(H₂O)]", "spin": "singlet", "coordination_number": 6, "shape": "distorted octahedral", "opposite_each_other": ["H₂O and OH", "O of H₃SiO₄ and OH", "O of H₃SiO₄ and OH"], "bonds_to_the_centre": [{"donor": "O of H₃SiO₄", "B3LYP-D4_lengths_Å": [1.956, 1.972], "ωB97M-V_bond_orders": [0.82, 0.76]}, {"donor": "OH", "B3LYP-D4_lengths_Å": [1.913, 1.973, 1.984], "ωB97M-V_bond_orders": [0.96, 0.81, 0.77]}, {"donor": "H₂O", "B3LYP-D4_lengths_Å": [2.338], "ωB97M-V_bond_orders": [0.26]}], "ωB97M-V_charges_e": {"Ta": 2.01, "H₃SiO₄, on average": -0.49, "OH, on average": -0.39, "H₂O": 0.14}, "the_ligands'_movable_protons_are_on": {"O": 6}, "most_positive_proton": {"on": "O", "ωB97M-V_charge_e": 0.435, "B3LYP-D4_bond_length_Å": 0.971}, "ωB97M-V_levels_eV": {"highest filled": -11.132, "lowest empty": 0.487}, "ωB97M-V_dipole_D": 13.31, "ωB97M-V_SMD_solvation_energy_kJ_per_mol": -192.5, "B3LYP-D4_zero_point_energy_kJ_per_mol": 419.7, "symmetry_number": 1, "searched": {"relaxations by the learned potential": 616, "constitutions ranked by DFT": 50, "forms that DFT began to relax": 14}, "other_forms": [{"form": "[TaO(H₃SiO₄)₂(OH)(H₂O)₂]", "spin": "singlet", "shape": "octahedral", "donors": {"O of H₃SiO₄": 2, "H₂O": 2, "OH": 1, "O": 1}, "the_ligands'_movable_protons_are_on": {"O": 6}, "free_energy_above_it_with_no_outer_waters_kJ_per_mol": {"ωB97M-V": 13.1, "PBE0-D3(BJ)": 12.0, "r²SCAN-D4": 14.7, "LC-ωPBE-D3(BJ)": 14.6}}, {"form": "[Ta(H₃SiO₄)₂(OH)₃]", "spin": "singlet", "shape": "trigonal bipyramidal", "donors": {"O of H₃SiO₄": 2, "OH": 3}, "the_ligands'_movable_protons_are_on": {"O": 6}, "free_energy_above_it_with_no_outer_waters_kJ_per_mol": {"ωB97M-V": 22.9, "PBE0-D3(BJ)": 17.8, "r²SCAN-D4": 25.1, "LC-ωPBE-D3(BJ)": 18.6}}], "B3LYP-D4_harmonic_wavenumbers_cm⁻¹": "30 41 44 79 93 117 123 132 149 155 170 176 184 196 204 211 220 227 238 256 268 281 298 301 305 312 335 343 371 381 386 401 410 447 487 501 512 526 537 582 591 605 629 665 761 789 802 807 826 855 859 864 887 909 918 932 956 984 1024 1089 1593 3422 3434 3560 3726 3793 3796 3803 3810 3811 3818 3824", "B3LYP-D4_atoms_Å": "Ta 0.000 0.000 0.000; O -0.126 -1.022 -1.663; Si -1.004 -1.015 -3.039; O -2.473 -1.689 -2.746; O -1.094 0.536 -3.554; O -0.326 -1.853 -4.265; O -0.344 -1.523 1.204; Si -1.197 -1.806 2.549; O -2.776 -1.728 2.056; O -0.807 -3.278 3.128; O -0.891 -0.664 3.682; O 1.913 -0.003 0.043; O -0.339 1.144 1.571; O -0.366 1.598 -1.119; O -2.327 -0.172 -0.146; H -0.395 -2.819 -4.267; H -1.257 -3.630 3.910; H -0.873 1.167 -2.827; H -0.722 0.209 3.265; H -2.866 -1.416 -1.898; H -3.484 -1.613 2.708; H 2.446 0.343 0.775; H -0.783 2.400 -0.773; H -2.737 -0.677 0.596; H -0.638 2.064 1.551; H -2.800 0.673 -0.207", "forms_compared_with_outer_waters": {"about": "Each is from its own search, and as DFT left it. Their free energies are by ωB97M-V and the learned potential's vibrations, and are unsure by about 10 kJ/mol. ", "forms": [{"form": "[Ta(H₃SiO₄)₂(OH)₃(H₂O)]", "spin": "singlet", "shape": "octahedral", "donors": {"O of H₃SiO₄": 2, "OH": 3, "H₂O": 1}, "the_ligands'_movable_protons_are_on": {"O": 6}, "free_energy_kJ_per_mol": 0}, {"form": "[TaO(H₃SiO₄)₂(OH)(H₂O)₂]", "spin": "singlet", "shape": "octahedral", "donors": {"O of H₃SiO₄": 2, "H₂O": 2, "OH": 1, "O": 1}, "the_ligands'_movable_protons_are_on": {"O": 6}, "free_energy_kJ_per_mol": 8}]}, "its_clusters_with_outer_waters": [{"hydrogen_bonds_given_to_the_outer_waters": 7, "hydrogen_bonds_taken_from_them": 7, "ωB97M-V_charge_on_them_e": 0.21, "B3LYP-D4_bonds_to_the_centre_Å": {"O of H₃SiO₄": [1.964, 1.968], "OH": [1.878, 1.999, 2.019], "H₂O": [2.294]}, "ωB97M-V_chemical_potential_less_that_with_no_outer_waters_kJ_per_mol": -4.5}], "the_first_cluster's_B3LYP-D4_atoms_Å": "Ta 0.000 0.000 0.000; O 0.174 -0.999 -1.682; Si -0.318 -0.905 -3.230; O -1.721 -1.709 -3.494; O -0.469 0.700 -3.573; O 0.794 -1.604 -4.204; O -0.716 -1.500 1.054; Si -1.973 -1.780 2.044; O -3.240 -1.941 0.992; O -1.880 -3.120 2.938; O -2.144 -0.453 3.006; O 1.792 -0.123 0.549; O -0.657 1.215 1.472; O 0.060 1.662 -1.108; O -2.195 0.073 -0.665; H 0.443 -2.284 -4.823; H -1.396 -3.123 3.814; H -0.274 1.253 -2.768; H -1.687 0.332 2.598; H -2.605 -1.235 -3.525; H -4.136 -2.106 1.325; H 2.449 0.610 0.788; H -0.456 2.442 -0.800; H -2.826 -0.555 -0.263; H -1.083 2.056 1.204; H -2.691 0.903 -0.895; O -3.117 3.572 -6.201; H -3.878 3.354 -6.761; H -3.248 4.504 -5.965; O -1.610 3.473 0.114; H -1.568 4.440 0.153; H -2.403 3.240 -0.426; O 1.332 2.402 2.995; H 0.610 1.961 2.485; H 1.011 3.301 3.156; O -0.812 -3.440 -5.540; H -1.096 -3.205 -6.436; H -1.442 -2.982 -4.946; O -3.502 2.301 -1.420; H -4.461 2.296 -1.286; H -3.354 2.273 -2.402; O -2.920 1.913 -4.014; H -2.986 2.514 -4.793; H -2.009 1.540 -4.002; O 2.532 2.896 -1.316; H 1.650 2.453 -1.293; H 2.336 3.839 -1.422; O -0.624 -3.044 5.282; H -1.014 -3.654 5.926; H -0.900 -2.138 5.575; O -1.421 -0.461 5.673; H -2.208 -0.347 6.226; H -1.746 -0.397 4.744; O 3.312 1.911 1.144; H 3.105 2.410 0.318; H 2.680 2.250 1.824; O -4.069 -0.517 -3.645; H -3.794 0.416 -3.824; H -4.486 -0.493 -2.771; O -2.648 -3.475 -1.411; H -2.290 -2.854 -2.075; H -2.854 -2.925 -0.631"}], "run_times": ["a search by a learned potential (OrbMol-v2, with a cheap continuum), with single points by B3LYP-D4 in C-PCM water in PySCF, 2 runs (23 to 29 atoms): 298 to 567 s each on 16 vCPUs (AMD EPYC).", "relaxation of the likeliest forms by B3LYP-D4 in C-PCM water, in PySCF, 2 runs (20 atoms): 543 to 736 s each on 8 vCPUs (AMD EPYC).", "a search by a learned potential (OrbMol-v2, with a cheap continuum), with single points and forces by B3LYP-D4 in C-PCM water in PySCF, 3 runs (23 to 29 atoms): 386 to 815 s each on 16 vCPUs (AMD EPYC).", "a search by a learned potential (OrbMol-v2, with a cheap continuum), with single points by B3LYP-D4 in C-PCM water in PySCF, 2 runs (3 to 9 atoms): 18 to 60 s each on 8 vCPUs (AMD EPYC).", "relaxation of the likeliest forms by B3LYP-D4 in C-PCM water, in PySCF, 2 runs (3 to 9 atoms): 17 to 154 s each on 4 vCPUs (AMD EPYC).", "vibrations by B3LYP-D4 in C-PCM water, in PySCF, 2 runs (3 to 9 atoms): 5 to 172 s each on 4 vCPUs (AMD EPYC).", "def2-TZVPD single points in PySCF, in four functionals in SMD water, and in ωB97M-V also in C-PCM and a vacuum, 9 runs (3 to 20 atoms): 11 to 830 s each on 4 vCPUs (AMD EPYC).", "vibrations by B3LYP-D4 in C-PCM water, in PySCF, 5 runs (17 to 26 atoms): 378 to 1,707 s each on 16 vCPUs (AMD EPYC, Intel Xeon).", "a search for forms with more bound waters by a learned potential (OrbMol-v2, with a cheap continuum), with single points by B3LYP-D4 in C-PCM water in PySCF, 2 runs (23 to 29 atoms): 71 to 105 s each on 8 vCPUs (AMD EPYC).", "a search of outer waters by a learned potential (OrbMol-v2, with a cheap continuum), 6 runs (45 to 62 atoms): 722 to 1,434 s each on 32 vCPUs (AMD EPYC).", "relaxation with outer waters by B3LYP-D4 in C-PCM water, in PySCF, 5 runs (45 to 56 atoms): 342 to 1,019 s each on 16 vCPUs (AMD EPYC, Intel Xeon).", "a search of outer waters by a learned potential (OrbMol-v2, with a cheap continuum), with a closed-shell stand-in for the centre, 3 runs (56 to 62 atoms): 1,002 to 1,939 s each on 32 vCPUs (AMD EPYC, Intel Xeon).", "vibrations with outer waters by B3LYP-D4 in C-PCM water, in PySCF, 10 runs (45 to 62 atoms): 1,294 to 4,099 s each on 32 vCPUs (AMD EPYC, Intel Xeon).", "def2-TZVPD single points in PySCF, in three functionals in SMD water, 3 runs (56 to 62 atoms): 859 to 1,449 s each on 32 vCPUs (AMD EPYC, Intel Xeon).", "def2-TZVPD single points in PySCF, in three functionals in SMD water, 3 runs (45 atoms): 561 to 586 s each on 16 vCPUs (AMD EPYC, Intel Xeon).", "relaxation of the likeliest forms by B3LYP-D4 in C-PCM water, in PySCF, 2 runs (26 to 29 atoms): 851 to 1,014 s each on 16 vCPUs (AMD EPYC).", "def2-TZVPD single points in PySCF, in four functionals in SMD water, and in ωB97M-V also in C-PCM and a vacuum, 7 runs (23 to 26 atoms): 505 to 1,124 s each on 8 vCPUs (AMD EPYC).", "relaxation with outer waters by B3LYP-D4 in C-PCM water, in PySCF, 4 runs (62 atoms): 1,069 to 1,831 s each on 32 vCPUs (AMD EPYC)."]}